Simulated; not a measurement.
{"formula": "Li14P2O3N6", "space_group": "P-3", "property": "Seebeck coefficient against doping and temperature", "of": {"carriers": "electrons"}, "method": {"name": "Boltzmann equation at a constant relaxation time, on r²SCAN's bands with spin–orbit coupling", "program": "The DFT code and BoltzTraP2 26.3.1", "known_error": "In our only tests with gaps over 1 eV in r²SCAN, on three oxides and TiCoSb, whose gaps reach 2.2 eV, it fell short of all 14 measured coefficients, typically by a third."}, "notes": ["BoltzTraP2 interpolated the bands from 187 k-points that symmetry leaves distinct, and misses further points near the edges by about 1 meV.", "Each mass is that of one parabolic band with as many electrons and the same conductivity or Seebeck coefficient.", "The values without an axis are for grains of all orientations side by side.", "While one sign of carrier conducts, the coefficient depends on how the relaxation time changes with energy, and not on its length. The second set of values has scattering in proportion to the density of states, which in doped crystals missed measurements by more, nearly always falling short, and sometimes had the wrong sign.", "Doping only moves the Fermi level in the static crystal's bands, which is crude at 10²¹ per cm³. Phonon drag and polarons are left out, and whether the crystal can be so doped or so heated isn't calculated.", "The remaining notes are on the crystal's structure and ground state.", "The gap in r²SCAN is typically 20 to 30% too narrow, by our tests."], "structure": {"cell": {"a": 5.633, "c": 7.966}, "sites": [["Li", "2c", 0, 0, 0.2503], ["Li", "6g", 0.0452, 0.3526, 0.0893], ["Li", "6g", 0.0809, 0.7035, 0.4087], ["P", "2d", "1/3", "2/3", 0.7274], ["O", "1a", 0, 0, 0], ["O", "2d", "1/3", "2/3", 0.9472], ["N", "6g", 0.0698, 0.694, 0.6748]], "relaxed_in": "r²SCAN", "starting_structure": "a calculated one from the Materials Project"}, "values": {"net_doping_per_cm3": [1e+18, 1e+19, 1e+20, 1e+21], "seebeck_coefficient_microvolt_per_K": {"300 K": [-442, -250, -109, -62], "600 K": [-585, -390, -223, -108], "900 K": [-680, -483, -296, -140]}, "seebeck_coefficient_with_scattering_by_density_of_states_microvolt_per_K": {"300 K": [-385, -195, -37, -18], "600 K": [-477, -281, -102, -26], "900 K": [-548, -351, -164, -42]}, "seebeck_coefficient_by_axis_microvolt_per_K": {"a": {"300 K": [-442, -250, -110, -63], "600 K": [-586, -392, -225, -106], "900 K": [-680, -483, -296, -138]}, "c": {"300 K": [-442, -250, -108, -62], "600 K": [-582, -388, -220, -110], "900 K": [-679, -482, -296, -144]}}, "conductivity_over_relaxation_time_1e18_per_ohm_m_s": {"300 K": [0.042, 0.42, 3.9, 33], "600 K": [0.038, 0.38, 3.6, 31], "900 K": [0.033, 0.33, 3.2, 27]}, "conductivity_over_relaxation_time_by_axis_1e18_per_ohm_m_s": {"a": {"300 K": [0.042, 0.42, 3.9, 34], "600 K": [0.038, 0.38, 3.7, 31], "900 K": [0.033, 0.33, 3.2, 27]}, "c": {"300 K": [0.042, 0.42, 3.9, 31], "600 K": [0.038, 0.38, 3.6, 29], "900 K": [0.032, 0.32, 3.1, 26]}}, "fermi_level_above_the_conduction_band_bottom_eV": {"300 K": [-0.07, 0.0, 0.11, 0.29], "600 K": [-0.2, -0.08, 0.06, 0.27], "900 K": [-0.37, -0.19, 0.0, 0.23]}, "conductivity_mass_in_electron_masses": {"300 K": [0.67, 0.68, 0.72, 0.85], "600 K": [0.74, 0.74, 0.78, 0.92], "900 K": [0.85, 0.86, 0.88, 1.0]}, "seebeck_mass_in_electron_masses": {"300 K": [0.67, 0.68, 0.86, 2.1], "600 K": [1.0, 1.0, 1.3, 2.0], "900 K": [1.4, 1.4, 1.5, 1.8]}, "highest_power_factor_over_relaxation_time_1e10_W_per_m_K2_s": {"300 K": 13, "600 K": 36, "900 K": 53}, "doping_at_that_power_factor_per_cm3": {"300 K": 8e+20, "600 K": 8e+20, "900 K": 9e+20}, "seebeck_coefficient_at_that_power_factor_microvolt_per_K": {"300 K": -70, "600 K": -120, "900 K": -150}, "with_a_coefficient_of_at_least_100_microvolt_per_K": {"highest_power_factor_over_relaxation_time_1e10_W_per_m_K2_s": {"300 K": 8.3}, "doping_at_that_power_factor_per_cm3": {"300 K": 2e+20}, "seebeck_coefficient_at_that_power_factor_microvolt_per_K": {"300 K": -100}}, "gap_of_these_bands_eV": 4.4}, "ground_state": {"method": "r²SCAN", "program": "dft", "energy_above_hull_meV_per_atom": 0, "magnetic_order": "none"}, "notes_on_the_results": {"notes": ["The bands have a gap of 4.40 eV, against a gap of 4.40 eV without spin–orbit coupling.", "Within 0.3 eV of their bottom, the conduction bands have minima at Γ (one valley) and at M (3 valleys, 0.16 eV higher). Valleys with a barrier of under 15 meV between them count as one.", "The highest power factor is sought among the dopings of 10¹⁷ to 10²¹ per cm³ that give the coefficient the carriers' own sign, and leave the Fermi level within 0.5 eV of the gap. At 300 K its coefficient is under 100 μV/K in size, so the carriers' own conduction of heat would leave a poor thermoelectric."]}, "run_times": {"this_property": ["r²SCAN+SOC single point with band energies, 3 runs (25 atoms, 48 k-points): from 4 s (bands at 3 k-points) to 45 s (bands at 186 k-points) on 16 vCPUs (AMD EPYC), summing to 57 s.", "BoltzTraP2, band interpolation and Boltzmann transport (25 atoms, 11 bands, 187 irreducible k-points): 6 s on 4 vCPUs (AMD EPYC).", "BoltzTraP2, band interpolation and search for valleys (25 atoms, 11 bands, 187 irreducible k-points): 2 s on 4 vCPUs (AMD EPYC).", "Together these used 16 vCPU-minutes."]}}